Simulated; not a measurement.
{"formula": "Sr6GeO8", "space_group": "Fm-3m", "property": "Seebeck coefficient against doping and temperature", "of": {"carriers": "holes"}, "method": {"name": "Boltzmann equation at a constant relaxation time, on r²SCAN's bands with spin–orbit coupling", "program": "The DFT code and BoltzTraP2 26.3.1", "known_error": "In our only tests with gaps over 1 eV in r²SCAN, on three oxides and TiCoSb, whose gaps reach 2.2 eV, it fell short of all 14 measured coefficients, typically by a third."}, "notes": ["BoltzTraP2 interpolated the bands from 66 k-points that symmetry leaves distinct, and misses further points near the edges by about 2 meV.", "Each mass is that of one parabolic band with as many holes and the same conductivity or Seebeck coefficient.", "While one sign of carrier conducts, the coefficient depends on how the relaxation time changes with energy, and not on its length. The second set of values has scattering in proportion to the density of states, which in doped crystals missed measurements by more, nearly always falling short, and sometimes had the wrong sign.", "Doping only moves the Fermi level in the static crystal's bands, which is crude at 10²¹ per cm³. Phonon drag and polarons are left out, and whether the crystal can be so doped or so heated isn't calculated.", "The remaining notes are on the crystal's structure and ground state.", "The gap in r²SCAN is typically 20 to 30% too narrow, by our tests."], "caution": "Some of these results are doubtful; see the notes after them.", "structure": {"cell": {"a": 10.017}, "sites": [["Sr", "24d", 0, 0.25, 0.25], ["Ge", "4a", 0, 0, 0], ["O", "8c", 0.25, 0.25, 0.25], ["O", "24e", 0.1994, 0, 0]], "relaxed_in": "r²SCAN", "starting_structure": "a guess, made by putting other elements into a structure that a learned potential had relaxed, and scaling its cell"}, "values": {"net_doping_per_cm3": [1e+18, 1e+19, 1e+20, 1e+21], "seebeck_coefficient_microvolt_per_K": {"300 K": [719, 521, 322, 128], "600 K": [776, 578, 380, 182], "900 K": [812, 613, 415, 217]}, "seebeck_coefficient_with_scattering_by_density_of_states_microvolt_per_K": {"300 K": [702, 504, 307, 114], "600 K": [754, 556, 357, 157], "900 K": [786, 587, 389, 189]}, "conductivity_over_relaxation_time_1e18_per_ohm_m_s": {"300 K": [0.018, 0.18, 1.8, 17], "600 K": [0.015, 0.15, 1.5, 14], "900 K": [0.012, 0.12, 1.2, 11]}, "fermi_level_below_the_valence_band_top_eV": {"300 K": [-0.16, -0.1, -0.04, 0.04], "600 K": [-0.37, -0.25, -0.13, 0.01], "900 K": [-0.6, -0.42, -0.24, -0.05]}, "conductivity_mass_in_electron_masses": {"300 K": [1.5, 1.5, 1.5, 1.6], "600 K": [1.8, 1.8, 1.9, 2.0], "900 K": [2.4, 2.4, 2.4, 2.6]}, "seebeck_mass_in_electron_masses": {"300 K": [5.7, 5.7, 5.7, 4.9], "600 K": [4.5, 4.5, 4.4, 4.1], "900 K": [3.9, 3.9, 3.9, 3.7]}, "highest_power_factor_over_relaxation_time_1e10_W_per_m_K2_s": {"300 K": 31, "600 K": 47, "900 K": 50}, "doping_at_that_power_factor_per_cm3": {"300 K": 6e+20, "600 K": 1e+21, "900 K": 1e+21}, "seebeck_coefficient_at_that_power_factor_microvolt_per_K": {"300 K": 175, "600 K": 185, "900 K": 217}, "gap_of_these_bands_eV": 2.08}, "ground_state": {"method": "r²SCAN", "program": "dft", "energy_above_hull_meV_per_atom": 143, "magnetic_order": "none"}, "notes_on_the_results": {"notes": ["The bands have a gap of 2.08 eV, against a gap of 2.08 eV without spin–orbit coupling.", "Within 0.3 eV of their top, the valence bands have maxima at X (one valley), at X (3 valleys), at Γ (one valley, shared by 2 bands, 0.19 eV lower), at Γ (one valley, shared by 2 bands, 0.23 eV lower) and further off at other points. Valleys with a barrier of under 15 meV between them count as one.", "The highest power factor is sought among the dopings of 10¹⁷ to 10²¹ per cm³ that give the coefficient the carriers' own sign, and leave the Fermi level within 0.5 eV of the gap. At 900 K it is still rising at one of those limits."]}, "run_times": {"this_property": ["r²SCAN+SOC single point with band energies, 3 runs (15 atoms, 4×4×4 k-mesh): from 10 s (bands at 10 k-points) to 25 s (bands at 80 k-points) on 16 vCPUs (AMD EPYC), summing to 46 s.", "BoltzTraP2, band interpolation and Boltzmann transport (15 atoms, 16 bands, 66 irreducible k-points): 7 s on 4 vCPUs (AMD EPYC).", "BoltzTraP2, band interpolation and search for valleys (15 atoms, 16 bands, 66 irreducible k-points): 3 s on 4 vCPUs (AMD EPYC).", "Together these used 13 vCPU-minutes."]}}